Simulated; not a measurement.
{"formula": "LiPdInF6", "space_group": "P4_2nm", "property": "effective masses", "method": {"name": "r²SCAN without spin–orbit coupling or phonons, as the bare bands' conductivity masses, averaged over each edge's carriers at 300 K", "program": "The DFT code and BoltzTraP2 26.3.1"}, "notes": ["A carrier's mass is the harmonic mean over directions.", "The distance to the next band is the least at one k-point, among the states within 0.1 eV of the edge.", "The masses are averaged over magnetic domains.", "Spin–orbit coupling on its heavy atoms can change the masses markedly.", "The moments are held in their order, which a real crystal may have lost at 300 K. Another order, even of nearly the same energy, can halve or double a heavy mass.", "Values are capped at 50 mₑ. A heavier mass is only rough, and the interpolation's noise can make it far too light.", "The remaining notes are on the crystal's structure and ground state.", "r²SCAN can choose the wrong magnetic order, or give one to a crystal that really has none."], "caution": "Some of these results are doubtful; see the notes after them.", "values": {"electron_mass_mₑ": "over 50", "electron_masses_by_direction_mₑ": {"in the ab plane": "over 50", "along c": 49}, "electron_density_of_states_mass_mₑ": 33, "effective_density_of_conduction_states_at_300_K_per_cm3": 4.8e+21, "distance_to_the_next_conduction_band_of_its_spin_eV": 0.0, "hole_mass_mₑ": 28, "hole_masses_by_direction_mₑ": {"in the ab plane": 20, "along c": "over 50"}, "hole_density_of_states_mass_mₑ": 19, "effective_density_of_valence_states_at_300_K_per_cm3": 2e+21, "distance_to_the_next_valence_band_of_its_spin_eV": 0.0}, "structure": {"cell": {"a": 4.871, "c": 9.729}, "sites": [["Li", "2a", 0, 0, 0], ["Pd", "2a", 0, 0, 0.3317], ["In", "2a", 0, 0, 0.6656], ["F", "4c", 0.1874, 0.1874, 0.8337], ["F", "4c", 0.1977, 0.1977, 0.1574], ["F", "4c", 0.2024, 0.2024, 0.5057]], "relaxed_in": "r²SCAN", "starting_structure": "a calculated one from the Alexandria database"}, "ground_state": {"method": "r²SCAN", "program": "dft", "energy_above_hull_meV_per_atom": 22, "magnetic_order": "antiferromagnetic"}, "notes_on_the_results": {"notes": ["Electrons: 590 mₑ in the ab plane and 48.9 along c, with a harmonic mean of 130. Their density-of-states mass, with all bands and valleys, is 33.2 mₑ. At the edge's own wavevector, the next band of its spin lies 0.01 eV higher. Among the states within 0.1 eV of the edge, that vertical distance falls to zero.", "Holes: 20.5 mₑ in the ab plane and 130 along c, with a harmonic mean of 28.4. Their density-of-states mass, with all bands and valleys, is 18.7 mₑ. At the edge's own wavevector, the next band of its spin lies 0.06 eV lower. Among the states within 0.1 eV of the edge, that vertical distance falls to zero.", "The gap of these bands, 2.40 eV, is well under HSE06's, 4.19, so their edges may be other states than the real ones, or have other shapes.", "The magnetic cell is twice as large as the crystal's primitive cell. That folds the bands, so the next band can be the same one, brought from another wavevector.", "The remaining notes are on the crystal's structure and ground state.", "Without a U, the gap in r²SCAN of a compound with moments on an open d shell can be several times too narrow."], "on_the_method": {"known_error": "We have no test on magnets or on bands as narrow as its electrons' and holes', whose masses depend strongly on the functional, and whose real carriers often hop as small polarons."}}, "run_times": {"this_property": ["r²SCAN single point with band energies, 7 runs (36 atoms, 96 k-points, spin-polarised): from 31 s (bands at 2 k-points) to 5.2 min (bands at 160 k-points) on 16 vCPUs (Intel Xeon), summing to 18 min.", "BoltzTraP2, band interpolation and Boltzmann transport (36 atoms, 24 bands, 112 irreducible k-points): 4 s on 4 vCPUs (AMD EPYC).", "Together these used 4.8 vCPU-hours."]}}